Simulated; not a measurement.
{"formula": "Sn2O3", "space_group": "R-3", "property": "point defect", "of": {"defect": "O vacancy"}, "method": {"name": "r²SCAN+rVV10 supercell at one k-point, searched from several starting structures in PBEsol, corrected for its size, and set against HSE06's band edges", "program": "VASP 6.6.1, with our DFT code for the band edges and the permittivity, and pydefect 0.10.1 for the correction", "known_error": "Seven anion vacancies' levels were 0.6 eV from measured ones on average; formation energies were 0.5 eV off for Schottky and Frenkel pairs, nearly all in halides, and a like calculation of neutral oxygen vacancies was 0.8 eV off."}, "notes": ["Charges from +2 to −4 were calculated, in a supercell of 60 atoms whose images lie 10.6 Å apart. There, at one mean-value k-point, away from Γ, VASP relaxed 17 defect structures with PBEsol, and then, with r²SCAN+rVV10, the best at each charge that the defect held. A relaxation stops, often at its first step in the second functional, once it is predicted to gain under 4 meV more in the first or 8 meV in the second, and that gain is counted. One that runs out of steps may have up to 50 meV left. The size correction (after Kumagai and Oba) uses a static permittivity of 7.6 to 10.1 by axis.", "The remaining notes are on the crystal's structure and ground state.", "The gap in r²SCAN+rVV10 is typically 20 to 30% too narrow, by our tests."], "caution": "Some of these results are doubtful; see the notes after them.", "values": {"host_band_gap_eV": 3.21, "stable_charges": [2, 1, 0, -1, -2], "transition_levels": [{"charges": "+2/+1", "above_valence_band_eV": 0.33, "below_conduction_band_eV": 2.89}, {"charges": "+1/0", "above_valence_band_eV": 0.41, "below_conduction_band_eV": 2.8}, {"charges": "0/-1", "above_valence_band_eV": 2.22, "below_conduction_band_eV": 0.99}, {"charges": "-1/-2", "above_valence_band_eV": 2.53, "below_conduction_band_eV": 0.68}], "formation_energy_with_fermi_level_at_valence_band_top_eV": {"+2": 0.75, "+1": 1.08, "0": 1.49, "-1": 3.71, "-2": 6.24, "-3": 9.56}, "formation_energy_with_fermi_level_in_mid_gap_eV": 1.49, "growth_for_these_energies": {"favours_the_defect": "most", "chemical_potentials_from_elements_at_0_K_eV": {"O": -2.93}, "in_equilibrium_with": ["the phases into which the crystal would decompose, in its place", "elemental Sn", "solid SnO₂ from the Materials Project"]}, "unpaired_electrons": {"+2": 0, "+1": 1, "0": 0, "-1": 1, "-2": 0}, "capture_of_a_carrier": {"charge_before": -1, "captures": "hole", "zero_phonon_line_eV": 2.22, "relaxation_energy_eV": 0.47, "mean_phonon_energy_meV": 46, "huang_rhys_factor": null, "classical_barrier_to_nonradiative_capture_eV": 1.64, "emission_peak_if_radiative_eV": 1.75, "emission_width_at_300_K_eV": 0.41}}, "structure": {"cell": {"a": 5.314, "c": 20.602}, "sites": [["Sn", "6c", 0, 0, 0.1072], ["Sn", "6c", 0, 0, 0.3331], ["O", "18f", 0.0009, 0.3472, 0.0541]], "relaxed_in": "r²SCAN+rVV10", "starting_structure": "a calculated one from the Open Quantum Materials Database"}, "ground_state": {"method": "r²SCAN+rVV10", "program": "our DFT code", "energy_above_hull_meV_per_atom": 85, "magnetic_order": "none"}, "notes_on_the_results": {"notes": ["Aligned by the mean electrostatic potential, HSE06's valence-band top lies 0.26 eV below r²SCAN+rVV10's, and its conduction-band bottom 0.31 eV above r²SCAN+rVV10's, whose gap is 2.64 eV with the supercell's settings. These values leave out spin–orbit coupling, which hardly changes the ground state's gap. Unless it is said below, a deep level stays put while those edges move, so its depth changes by that edge's shift.", "At a charge of 0, its 3 nearest Sn (at first 2.06 to 2.14 Å away) move about 0.1 Å inwards. At a charge of −1, with one unpaired electron and 54% of the atoms' spin on one Sn, its 3 nearest Sn (at first 2.06 to 2.14 Å away) move by up to 0.3 Å outwards and 0.2 Å inwards. At a charge of +1, with one unpaired electron and 68% of the atoms' spin on three Sn and three O, its 3 nearest Sn (at first 2.06 to 2.14 Å away) move by up to 0.1 Å outwards and 0.2 Å inwards. At a charge of +2, its 3 nearest Sn (at first 2.06 to 2.14 Å away) move by 0.3 to 0.6 Å outwards, and two Sn have formed a bond of 3.33 Å. At a charge of −2, its 3 nearest Sn (at first 2.06 to 2.14 Å away) move by 0.2 to 0.5 Å inwards, and 3 atoms have between them formed 2 Sn–Sn bonds of 3.11 Å.", "These energies put the crystal 85 meV per atom above its competing phases of other formulas, so it is taken as level with them, which narrows the chemical potentials' range or fixes them.", "At a charge of −1 the defect can capture a hole from the valence-band top, which frees 2.22 eV. The atoms then move, by 5.8 amu^½ Å in mass-weighted distance, and give 0.47 eV to phonons, so the emission peaks at 1.75 eV. Of that relaxation, 0.20 eV is the correction for the cell's size, mostly for the ions' polarisation beyond it. The motion and its forces are only those within the cell. By the forces that set off that motion, the phonons' mean energy is 46 meV, and so the Huang–Rhys factor is 10. That makes the band 0.35 eV wide at half its height in the cold, and 0.41 eV at 300 K. The two states' parabolas cross 1.6 eV up, which is the classical barrier to capture without light. Any error in HSE06's gap passes into these energies. Stiff modes rule the phonons' mean energy, and far softer ones the atoms' motion, so that Huang–Rhys factor can't be trusted. In our tests in GaN, this method's emission peaks were 0.15 to 0.9 eV too low.", "These numbers aren't settled, and are only for information. With the Fermi level at the valence-band top, the formation energy came out at 13.85 eV at a charge of −4.", "O₂ is taken as no richer than at 1000 K and 1 bar, and all else is at 0 K. With the Fermi level less than 0.09 eV below the conduction-band bottom its energy is below zero, so it would form until it had pushed the Fermi level back. No growth is in equilibrium with so unstable a crystal. Its own atoms' chemical potentials are on average 0.08 eV higher than those that are used, and one element's may be many times that, which would shift the formation energies, but not the levels.", "The size correction reaches 1.8 eV, so the energy at a charge of −3 is less sure. The charge +1 is stable by only 0.04 eV, which is within this method's error, so it may not be stable at all. HSE06 often makes so wide a gap too narrow, by a few tenths of an eV or, in the widest, by over 2 eV, so levels may lie further from one edge or both than is given, and one just inside the true gap may be missed. The edges' error also passes into the formation energies of charged states, and of those with a shallow or localised carrier.", "The remaining notes are on the crystal's structure and ground state.", "Only estimates put some other structures of this formula higher, so one may still be lower. They rest partly on a stored DFT result in our DFT code's r²SCAN, shifted by a fit to the scale of our DFT code's r²SCAN+rVV10, and partly on a structure that a learned potential relaxed, and DFT didn't."]}, "run_times": {"this_property": ["Our DFT code, r²SCAN single point, 2 runs (10 atoms): 5 s (81 k-points) and 8 s (245 k-points) on 4 vCPUs (Intel Xeon).", "Our DFT code, r²SCAN single point with band energies, 4 runs (10 atoms): from 4 s (128 k-points, bands at 4 k-points) to 9 s (81 k-points, bands at 69 k-points) on 4 vCPUs, summing to 27 s.", "Our DFT code, HSE06 single point with band energies (10 atoms, 81 k-points, bands at 3 k-points): 69 s on 16 vCPUs (AMD EPYC).", "Our DFT code, r²SCAN DFPT Γ-point phonons, permittivity and Born charges with their ground state (10 atoms, 81 k-points, further k-points of its own for the field's response): 35 s on 4 vCPUs (Intel Xeon 6975P-C).", "pydefect, finite-size charge corrections, 22 runs: 1 to 3 s each on 4 vCPUs, summing to 44 s.", "Its runs, timed or not, include those on the perfect crystal, and any on an element, but not those behind its hull of competing phases."]}}